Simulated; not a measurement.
{"formula": "Nb3MoSe8", "space_group": "Pm", "property": "Bader charges", "method": {"name": "r²SCAN+rVV10, with Bader's analysis of the density", "program": "our DFT code", "known_error": "In our tests on over 100 crystals, our DFT code's and VASP's mean charges of an element differed by 0.01 e in the median, and by about 0.3 e at most, in perchlorates, where our DFT code's match a calculation with all the electrons."}, "notes": ["Sites are numbered by element in the order of the structure's list, and are given only where an element's atoms differ by 0.05 e or more.", "A Bader charge is not an oxidation state: in a salt it's usually smaller, and in an alloy it also counts how the atoms share the space.", "Our own script averages the atoms' charges, and gives any maximum of the density on a bond between two like atoms of a non-metal or metalloid to those atoms.", "Electrons between the atoms, as in an electride, count as an atom's unless the density has a maximum there.", "The remaining notes are on the crystal's structure and ground state.", "r²SCAN+rVV10 can give a metal moments that are too large, or that the real one lacks, and can choose the wrong order."], "caution": "The crystal's structure or ground state is in some doubt; see the notes after the results.", "values": {"mean_charges_e": {"Nb": 1.52, "Mo": 1.07, "Se": -0.7}, "charges_of_unlike_sites_e": {"Se1": -0.76, "Se2": -0.76, "Se3": -0.62, "Se4": -0.62, "Se5": -0.68, "Se6": -0.68, "Se7": -0.76, "Se8": -0.76}, "mean_basin_volumes_Å3": {"Nb": 13.7, "Mo": 14.6, "Se": 25.8}}, "structure": {"cell": {"a": 5.939, "b": 3.428, "c": 13.037, "beta": 98.75}, "sites": [["Nb", "1a", 0, 0, 0], ["Nb", "1a", 0.4928, 0, 0.4997], ["Nb", "1b", 0.5029, 0.5, -0.0001], ["Mo", "1b", 0.0108, 0.5, 0.4995], ["Se", "1a", 0.2908, 0, 0.87], ["Se", "1a", 0.3776, 0, 0.1296], ["Se", "1a", 0.7967, 0, 0.3744], ["Se", "1a", 0.8803, 0, 0.6245], ["Se", "1b", 0.2878, 0.5, 0.3688], ["Se", "1b", 0.3746, 0.5, 0.63], ["Se", "1b", 0.7903, 0.5, 0.8685], ["Se", "1b", 0.8775, 0.5, 0.1309]], "relaxed_in": "r²SCAN+rVV10", "starting_structure": "a calculated one from the Materials Project"}, "ground_state": {"method": "r²SCAN+rVV10", "program": "our DFT code", "energy_above_hull_meV_per_atom": 12, "magnetic_order": "antiferromagnetic"}, "notes_on_the_results": {"notes": ["The remaining notes are on the crystal's structure and ground state.", "The ground state's bands, in r²SCAN+rVV10, touch or overlap only slightly, and that functional can close a real gap."]}, "run_times": {"this_property": ["Our DFT code, r²SCAN+rVV10 single point with Bader charges (24 atoms, 192 k-points, spin-polarised): 4.9 min on 16 vCPUs (AMD EPYC)."]}}